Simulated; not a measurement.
{"formula": "Mn2P4O13", "space_group": "P2_1/c", "property": "electric field gradients and quadrupole couplings", "method": {"name": "r²SCAN+U (U = 1.7 eV on Mn)", "program": "dft", "known_error": "In our tests on 74 crystals, none a known magnet or with a U, 83 quadrupole couplings lay typically 10% from the measured ones, but small ones can be far off, and in four salts with nearly degenerate d orbitals Fe's Mössbauer splittings were mostly 1.6 to 3 times too large."}, "notes": ["The gradients are for atoms at rest. Vzz is the tensor's principal value of largest size. A coupling is the size of eQVzz/h, for the isotope's tabulated quadrupole moment Q (Stone, IAEA, INDC(NDS)-0833, 2021). A site's number counts its element's sites in the structure's order.", "The gradients are those of the magnetic state, whose order, uneven filling of the orbitals or slight distortion can give a site a gradient or an asymmetry that the structure's symmetry forbids. Where it makes a site's atoms differ, the largest is given. An NQR line leaves out the hyperfine field of that order, which would split it.", "The remaining notes are on the crystal's structure and ground state.", "In our tests on oxides, the gap in r²SCAN with a U missed measured ones by 0.5 eV on average, and was about as often too wide as too narrow.", "r²SCAN+U can choose the wrong magnetic order, or give one to a crystal that really has none."], "caution": "Some of these results are doubtful; see the notes after them.", "values": {"sites": {"Mn1": {"Vzz_1e21_V_per_m2": -3.71, "asymmetry": 0.15, "Vzz_axis": "towards a neighbouring O", "isotope": "55Mn", "quadrupole_coupling_size_MHz": 29.6, "highest_NQR_line_MHz": 8.84}, "Mn2": {"Vzz_1e21_V_per_m2": -6.23, "asymmetry": 0.27, "Vzz_axis": "towards a neighbouring O", "isotope": "55Mn", "quadrupole_coupling_size_MHz": 49.7, "highest_NQR_line_MHz": 14.7}, "P1": {"Vzz_1e21_V_per_m2": -5.07, "asymmetry": 0.93}, "P2": {"Vzz_1e21_V_per_m2": 5.19, "asymmetry": 0.71}, "P3": {"Vzz_1e21_V_per_m2": 5.72, "asymmetry": 0.53}, "P4": {"Vzz_1e21_V_per_m2": -5.09, "asymmetry": 0.91}, "O1": {"Vzz_1e21_V_per_m2": 10.1, "asymmetry": 0.51, "isotope": "17O", "quadrupole_coupling_size_MHz": 6.26, "highest_NQR_line_MHz": 1.79}, "O2": {"Vzz_1e21_V_per_m2": 11.5, "asymmetry": 0.03, "isotope": "17O", "quadrupole_coupling_size_MHz": 7.1, "highest_NQR_line_MHz": 2.13}, "O3": {"Vzz_1e21_V_per_m2": 10.3, "asymmetry": 0.55, "isotope": "17O", "quadrupole_coupling_size_MHz": 6.4, "highest_NQR_line_MHz": 1.82}, "O4": {"Vzz_1e21_V_per_m2": 10.0, "asymmetry": 0.14, "isotope": "17O", "quadrupole_coupling_size_MHz": 6.2, "highest_NQR_line_MHz": 1.85}, "O5": {"Vzz_1e21_V_per_m2": 13.9, "asymmetry": 0.35, "isotope": "17O", "quadrupole_coupling_size_MHz": 8.59, "highest_NQR_line_MHz": 2.52}, "O6": {"Vzz_1e21_V_per_m2": 9.82, "asymmetry": 0.78, "isotope": "17O", "quadrupole_coupling_size_MHz": 6.08, "highest_NQR_line_MHz": 1.67}, "O7": {"Vzz_1e21_V_per_m2": 9.6, "asymmetry": 0.68, "isotope": "17O", "quadrupole_coupling_size_MHz": 5.94, "highest_NQR_line_MHz": 1.66}, "O8": {"Vzz_1e21_V_per_m2": 14.6, "asymmetry": 0.22, "isotope": "17O", "quadrupole_coupling_size_MHz": 9.03, "highest_NQR_line_MHz": 2.68}, "O9": {"Vzz_1e21_V_per_m2": 13.9, "asymmetry": 0.35, "isotope": "17O", "quadrupole_coupling_size_MHz": 8.6, "highest_NQR_line_MHz": 2.52}, "O10": {"Vzz_1e21_V_per_m2": 9.74, "asymmetry": 0.17, "isotope": "17O", "quadrupole_coupling_size_MHz": 6.03, "highest_NQR_line_MHz": 1.8}, "O11": {"Vzz_1e21_V_per_m2": 10.9, "asymmetry": 0.34, "isotope": "17O", "quadrupole_coupling_size_MHz": 6.72, "highest_NQR_line_MHz": 1.97}, "O12": {"Vzz_1e21_V_per_m2": 10.2, "asymmetry": 0.28, "isotope": "17O", "quadrupole_coupling_size_MHz": 6.33, "highest_NQR_line_MHz": 1.87}, "O13": {"Vzz_1e21_V_per_m2": 11.1, "asymmetry": 0.13, "isotope": "17O", "quadrupole_coupling_size_MHz": 6.87, "highest_NQR_line_MHz": 2.05}}}, "structure": {"cell": {"a": 8.396, "b": 8.876, "c": 13.263, "beta": 108.61}, "sites": [["Mn", "4e", 0.033, 0.0063, 0.2194], ["Mn", "4e", 0.4398, 0.5035, 0.7299], ["P", "4e", 0.1623, 0.7353, 0.9272], ["P", "4e", 0.2343, 0.699, 0.1586], ["P", "4e", 0.2685, 0.2234, 0.843], ["P", "4e", 0.479, 0.2516, 0.0682], ["O", "4e", 0.0486, 0.6298, 0.4055], ["O", "4e", 0.1258, 0.6109, 0.8481], ["O", "4e", 0.1121, 0.1493, 0.8541], ["O", "4e", 0.1274, 0.6226, 0.2128], ["O", "4e", 0.1555, 0.6618, 0.0337], ["O", "4e", 0.2259, 0.1392, 0.2681], ["O", "4e", 0.2399, 0.6266, 0.6657], ["O", "4e", 0.3502, 0.703, 0.4527], ["O", "4e", 0.3603, 0.1961, 0.4564], ["O", "4e", 0.3859, 0.1168, 0.8179], ["O", "4e", 0.4145, 0.644, 0.1907], ["O", "4e", 0.4003, 0.1164, 0.1008], ["O", "4e", 0.4845, 0.6126, 0.8624]], "relaxed_in": "r²SCAN+U (U = 1.7 eV on Mn)", "starting_structure": "a calculated one from the Materials Project"}, "ground_state": {"method": "r²SCAN+U", "program": "dft", "energy_above_hull_meV_per_atom": 10, "magnetic_order": "antiferromagnetic"}, "notes_on_the_results": {"notes": ["By Löwdin's projections, Mn1's d orbitals hold 4.91 electrons, and dxy + dx²−y² − (dxz + dyz)/2 − dz² is −0.44, with z along the axis of Vzz; Mn2's d orbitals hold 4.91 electrons, and dxy + dx²−y² − (dxz + dyz)/2 − dz² is −0.47, with z along the axis of Vzz. These counts move charge from anions to cations, so they compare only between sites with like neighbours, and to about 0.03 electron. A positive imbalance makes Vzz more positive, but uneven p orbitals, which aren't counted, often outweigh it.", "Where the asymmetry is near 1, Vzz's sign and axis say little.", "The remaining notes are on the crystal's structure and ground state.", "Learned potentials relaxed some other structures of this formula and put them higher, and DFT didn't calculate them, so one may still be lower.", "The electrons with a U may settle in several states, and this is the lowest that a search found in this cell."]}, "run_times": {"this_property": ["r²SCAN+U single point with electric field gradients (152 atoms, 30 k-points, spin-polarised): 7.1 min on 32 vCPUs (AMD EPYC).", "r²SCAN+U single point (152 atoms, 30 k-points, spin-polarised): 10 min on 32 vCPUs (AMD EPYC).", "Together these used 9.1 vCPU-hours."]}}